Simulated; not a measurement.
{"what": "the Si 2p and O 1s XPS lines at a defect", "defect": "a vacancy of O", "place": "4.7 Å into the amorphous SiO₂ from interface 1, amorphous Al₂O₃ under amorphous SiO₂", "stack": "amorphous Al₂O₃ on amorphous SiO₂", "series": ["XPS lines: the O vacancy in a stack of amorphous Al₂O₃ on amorphous SiO₂, by its depth at interface 1, amorphous Al₂O₃ under amorphous SiO₂"], "model": "The clean cell has 235 atoms and is 11.0 × 11.0 Å in the plane. It repeats 11 Å of amorphous Al₂O₃ and 13 Å of amorphous SiO₂, with no vacuum. The periodic stack has 11 Å of amorphous Al₂O₃ and 13 Å of amorphous SiO₂, with two abrupt interfaces and no hydrogen. Both glasses were melted and quenched together, with walls to keep their cations from mixing, on the learned potential NEP89, and then annealed on the learned potential PET-MAD, while a restraint kept the layers from polarising along the normal. This one was chosen from 8 that r²SCAN relaxed, by their energies, gaps, built-in fields and odd coordinations. r²SCAN aged it by keeping whichever of 140 local disturbances lowered it, and relaxed its atoms and its period at a fixed area. It is one model of many possible local structures.", "method": "XPS binding energies by ΔSCF in VASP 6.6.1, with plane waves to 420 eV and PAW potentials, in the screened hybrid HSE06, the meta-GGA r²SCAN and the GGA PBEsol, each self-consistent. A binding energy is the total energy with one core electron taken from one atom, less the ground state's, with the atoms held. The valence electrons relax about the hole. The hole is spherical and has no spin, and the other core electrons are frozen, so there are no multiplets, spin–orbit splittings, satellites or widths. The structures were relaxed beforehand in our DFT code's HSE06. The runs have the one k-point (¼, ¼, ¼). The electron leaves the cell, and the hole's periodic images are removed by this study's own solution of Komsa and Pasquarello's model, with the layers' calculated optical permittivities. That leaves a lone hole at its nearest interface, with the thick layer on each side going on for ever, and with any layer of under 8.5 Å between them as it is. No layer has free carriers. The defect has the lowest form that a search found near its site, from starts that were built by rule or proposed by learned potentials. It's named as it was built, and its bonds show what it became. Only a few of the added and near atoms have a hole. Most near ones were picked for a bond to an added atom or for the largest change of their potential in our DFT code, so they aren't typical. Each charge has the spin that a search for lower electronic states found in our DFT code, and keeps it with the hole. Of the charges that stayed at the defect, those given are up to three that HSE06 has lowest as the Fermi level crosses the gap of amorphous Al₂O₃, with the one at its top, and the neutral one of a bare O vacancy. None under −4 was tried, and those over +4 only for some impurities and added protons. The defect's own images are removed by that model too, with static permittivities, and its cell is lined up with the clean stack at the far atoms. The PAW files are Al_GW, O and Si_GW. VASP's warning from BRMIX comes once, as a charged cell's run starts from neutral atoms' densities, and is harmless there. Where mixing didn't settle, a run went on by direct minimisation, and any error from FEXCP is that first try's.", "known_errors": "Against measurements, this study's HSE06 values (r²SCAN's at metals) were off on average by 0.32 eV (28.4%) in 55 shifts of atoms at interfaces or defects (with the right sign in 50 of the 51 of 0.3 eV or more), 0.33 eV (12.1%) in 16 shifts between layers (with the right sign in 16 of the 16 of 0.3 eV or more) and 0.42 eV (42% of a typical shift of 1 eV) in 38 lines counted from another element's or from a metal's Fermi level. Our marks are 25% with nine right signs in ten for each of the first two groups, and 0.5 eV for the third. By those, the first misses. Without GeO₂'s values, whose miss led us to change Ge's PAW file, the first group was 0.29 eV (26.6%) off, and the first misses. 49 more measured values have no calculated one. A measured peak's assignment to a bonding is itself often inferred, and some were measured on another shell, as Ga's and Ge's 3d. Of the shifts in the first two groups, Si's 36 were 0.20 eV (10.8%) off; O's 12 were 0.50 eV (32.1%) off. As a test of the frozen core, HSE06's shifts between gas molecules were set against all-electron ΔSCF in PySCF: Si 2p was, on average over 5 shifts, 0.26 eV (12%) too large; O 1s was, on average over 15 shifts, 0.02 eV (1%) off. In r²SCAN, a cell of twice the area moved six shifts in three clean stacks by up to 0.04 eV (4% of a shift of 1 eV), and a 4 × 4 mesh of k-points by up to 0.01. A shift between two layers includes this model's interface dipole. Its error can only be judged from the band offsets, which have the functional's own error too. Over this study's defects the size checks average 0.02, 0.03 and 0.07 eV at charges 0, ±1 and ±2 (about 9, 3 and 6% of the initial-state changes), though far-reaching forms have none. At ±3 and ±4, where few have one, the correction for the defect's images averages 0.4 eV (25%). No higher charge has one, so those are the least sure. ", "notes": ["With the defect in charge +2, Si165 lies 1.5 Å from its own site in the clean stack."], "conventions": "A shift is positive where the binding energy is higher, and counts from a layer's mean line in the clean stack: Si 2p from that of the amorphous SiO₂ and O 1s from that of the amorphous Al₂O₃. A mean line is that of the layer's regular inner atoms, with their mean initial state and the mean screening of up to three of them. A shift's initial-state part is that of the core's Kohn–Sham level in the ground state, and its final-state part is the rest, which comes from how the hole is screened. Each binding energy is calculated as a difference from the same line in a gas, and put on an absolute scale by the measured Si 2p at 107.3 eV in SiH₄ (as given in Ozaki, arXiv:1607.05544, 2016) and O 1s at 539.9 eV in H₂O (as given in Huang, J. Chem. Theory Comput., 20, 7990, 2024). A shift uses no measured value. The valence edge of amorphous Al₂O₃ is its bulk's, at the layer's middle in the clean stack, in each functional's own bands, and a crystal's includes spin–orbit coupling. Its distance from this cell's last filled level is our DFT code's, with r²SCAN's for PBEsol. A measurement from the Fermi level is higher by that level's height over the edge. An IAO charge is an atom's charge in our DFT code's intrinsic atomic orbitals, in HSE06, without the hole. Atoms keep their numbers in the clean stack. A depth counts from the plane that divides two layers, which an interface's own atoms can lie on either side of. Interface 1 is amorphous Al₂O₃ under amorphous SiO₂. Interface 2 is amorphous Al₂O₃ over amorphous SiO₂. Added atoms follow the last. A change is an atom's binding energy with the defect, less its own in the clean stack. Places in Å count from the defect's centre, with z across the layers. A size check is what a cell of twice the area, relaxed again, would add to a line's initial-state part, going by the potential at that atom in our DFT code's HSE06. The values don't include it.", "mean_lines_of_the_clean_stack": [{"line": "O 1s", "layer": "amorphous Al₂O₃", "inner_atoms": 36, "of_which_a_hole_counts_in_the_mean": 3, "shift_eV": "the zero", "O 1s binding energy from the valence edge of amorphous Al₂O₃, eV": {"HSE06": 528.57, "r²SCAN": 529.46, "PBEsol": 529.8}, "standard_deviation_of_their_initial_state_shifts_in_PBEsol_eV": 0.51, "slope_of_the_layer's_initial_state_shifts_along_z_in_PBEsol_eV_per_nm": -0.09, "part of the line that is screening by the other layers, in the continuum model, eV": 0.03}, {"line": "Si 2p", "layer": "amorphous SiO₂", "inner_atoms": 17, "of_which_a_hole_counts_in_the_mean": 3, "shift_eV": "the zero", "Si 2p binding energy from the valence edge of amorphous Al₂O₃, eV": {"HSE06": 100.19, "r²SCAN": 101.01, "PBEsol": 101.13}, "standard_deviation_of_their_initial_state_shifts_in_PBEsol_eV": 0.2, "slope_of_the_layer's_initial_state_shifts_along_z_in_PBEsol_eV_per_nm": -0.02, "part of the line that is screening by the other layers, in the continuum model, eV": -0.04}, {"line": "O 1s", "layer": "amorphous SiO₂", "inner_atoms": 33, "of_which_a_hole_counts_in_the_mean": 3, "shift_eV": {"HSE06": 0.68, "r²SCAN": 0.68, "PBEsol": 0.68}, "O 1s binding energy from the valence edge of amorphous Al₂O₃, eV": {"HSE06": 529.25, "r²SCAN": 530.14, "PBEsol": 530.48}, "standard_deviation_of_their_initial_state_shifts_in_PBEsol_eV": 0.16, "slope_of_the_layer's_initial_state_shifts_along_z_in_PBEsol_eV_per_nm": -0.02, "part of the line that is screening by the other layers, in the continuum model, eV": -0.04}], "the_same_atoms_in_the_clean_stack": [{"atom": "Si140", "place": "4.2 Å into the amorphous SiO₂ from interface 1", "bonds_angstrom": {"O108": 1.594, "O173": 1.595, "O53": 1.608, "O107": 1.619}, "iao_charge": 1.86, "Si 2p shift, eV": {"HSE06": -0.11, "r²SCAN": -0.1, "PBEsol": -0.1}, "parts_of_PBEsol's_shift_eV": {"initial_state": -0.04, "final_state": -0.06}}, {"atom": "Si165", "place": "5.9 Å into the amorphous SiO₂ from interface 1", "bonds_angstrom": {"O216": 1.603, "O174": 1.604, "O215": 1.613, "O173": 1.614}, "iao_charge": 1.86, "Si 2p shift, eV": {"HSE06": 0.0, "r²SCAN": 0.01, "PBEsol": 0.01}, "parts_of_PBEsol's_shift_eV": {"initial_state": 0.01, "final_state": 0.0}}, {"atom": "O226", "place": "2.6 Å into the amorphous SiO₂ from interface 1", "bonds_angstrom": {"Si161": 1.617, "Si148": 1.63}, "bond_angles_degrees": [134], "iao_charge": -0.91, "O 1s shift, eV": {"HSE06": 0.75, "r²SCAN": 0.75, "PBEsol": 0.71}, "parts_of_PBEsol's_shift_eV": {"initial_state": 0.24, "final_state": 0.47}}], "with_the_defect": [{"charge": "+2", "net_spin_moment_mu_B": 0, "Fermi levels at which our DFT code's HSE06 has it lowest of the charges that stayed at the defect, in eV over the valence edge of amorphous Al₂O₃ where that layer comes nearest, in a gap of 5.44 eV": [0.0, 2.3], "place": "4.8 Å into the amorphous SiO₂ from interface 1", "new_bonds_angstrom": {"Si140–O226": 1.77, "Si165–O184": 1.62}, "broken_bonds_angstrom": {"Al8–O77": 2.68, "Si138–O184": 3.31}, "atoms_with_a_hole": [{"atom": "Si140", "which": "2.6 Å from the defect's centre", "place": "3.9 Å into the amorphous SiO₂ from interface 1", "bonds_angstrom": {"O108": 1.557, "O53": 1.569, "O107": 1.624, "O226": 1.768}, "iao_charge": 1.86, "Si 2p shift, eV": {"HSE06": 1.72, "r²SCAN": 1.68, "PBEsol": 1.59}, "parts_of_PBEsol's_shift_eV": {"initial_state": 1.75, "final_state": -0.16}, "change_eV": {"HSE06": 1.82, "r²SCAN": 1.78, "PBEsol": 1.69}, "parts_of_PBEsol's_change_eV": {"initial_state": 1.79, "final_state": -0.1}}, {"atom": "Si165", "which": "3.1 Å from the defect's centre", "place": "6.1 Å into the amorphous SiO₂ from interface 2", "bonds_angstrom": {"O174": 1.585, "O216": 1.599, "O184": 1.618, "O215": 1.65}, "iao_charge": 1.85, "Si 2p shift, eV": {"HSE06": 1.05, "r²SCAN": 1.05, "PBEsol": 1.02}, "parts_of_PBEsol's_shift_eV": {"initial_state": 0.99, "final_state": 0.03}, "change_eV": {"HSE06": 1.05, "r²SCAN": 1.04, "PBEsol": 1.0}, "parts_of_PBEsol's_change_eV": {"initial_state": 0.98, "final_state": 0.02}}, {"atom": "O226", "which": "4.3 Å from the defect's centre", "place": "3.0 Å into the amorphous SiO₂ from interface 1", "bonds_angstrom": {"Si161": 1.76, "Si140": 1.768, "Si148": 1.777}, "bond_angles_degrees": [86, 119, 151], "iao_charge": -0.85, "O 1s shift, eV": {"HSE06": 3.43, "r²SCAN": 3.4, "PBEsol": 3.26}, "parts_of_PBEsol's_shift_eV": {"initial_state": 3.05, "final_state": 0.21}, "change_eV": {"HSE06": 2.69, "r²SCAN": 2.65, "PBEsol": 2.54}, "parts_of_PBEsol's_change_eV": {"initial_state": 2.8, "final_state": -0.26}}], "near_atoms_angstrom": {"O107": [1.82, 0.71, -1.63], "O108": [1.56, 2.03, 0.65], "Si140": [1.37, 2.08, -0.89], "O174": [0.58, -1.49, 2.27], "O215": [-1.06, -2.6, 0.55], "O53": [-0.03, 2.61, -1.38], "Si165": [-0.89, -2.05, 2.09], "O216": [-1.87, -0.83, 2.41], "O105": [-2.99, 1.35, 1.45], "O65": [-1.06, 1.19, -3.39], "Si134": [2.03, -1.37, 2.91], "O83": [0.49, 2.39, 3.02], "Si158": [-3.28, -0.17, 2.06], "Si143": [1.64, 2.89, 2.01], "Si147": [-0.27, -3.92, 0.05], "O198": [2.25, 0.17, 3.24], "Si136": [-0.54, 2.64, -2.92], "O226": [2.64, 2.93, -1.78]}, "PBEsol's initial-state changes of the near atoms' lines, with no hole, eV": {"O107 1s": 1.51, "O108 1s": 1.65, "Si140 2p": 1.79, "O174 1s": 0.89, "O215 1s": 1.26, "O53 1s": 1.54, "Si165 2p": 0.98, "O216 1s": 1.06, "O105 1s": 1.18, "O65 1s": 0.9, "Si134 2p": 0.85, "O83 1s": 0.89, "Si158 2p": 0.9, "Si143 2p": 1.0, "Si147 2p": 1.39, "O198 1s": 0.9, "Si136 2p": 0.93}}, {"charge": "0", "net_spin_moment_mu_B": 0, "Fermi levels at which our DFT code's HSE06 has it lowest of the charges that stayed at the defect, in eV over the valence edge of amorphous Al₂O₃ where that layer comes nearest, in a gap of 5.44 eV": [2.32, 5.44], "place": "4.8 Å into the amorphous SiO₂ from interface 1", "new_bonds_angstrom": {"Si140–Si165": 2.44}, "atoms_with_a_hole": [{"atom": "Si140", "which": "1.4 Å from the defect's centre", "place": "4.3 Å into the amorphous SiO₂ from interface 1", "bonds_angstrom": {"O108": 1.609, "O53": 1.625, "O107": 1.641, "Si165": 2.445}, "iao_charge": 1.38, "Si 2p shift, eV": {"HSE06": -0.71, "r²SCAN": -0.76, "PBEsol": -0.66}, "parts_of_PBEsol's_shift_eV": {"initial_state": -0.14, "final_state": -0.52}, "change_eV": {"HSE06": -0.61, "r²SCAN": -0.66, "PBEsol": -0.56}, "parts_of_PBEsol's_change_eV": {"initial_state": -0.09, "final_state": -0.47}, "size_check_eV": 0.05}, {"atom": "Si165", "which": "1.2 Å from the defect's centre", "place": "5.6 Å into the amorphous SiO₂ from interface 1", "bonds_angstrom": {"O216": 1.617, "O174": 1.623, "O215": 1.627, "Si140": 2.445}, "iao_charge": 1.44, "Si 2p shift, eV": {"HSE06": -0.55, "r²SCAN": -0.59, "PBEsol": -0.5}, "parts_of_PBEsol's_shift_eV": {"initial_state": -0.03, "final_state": -0.47}, "change_eV": {"HSE06": -0.55, "r²SCAN": -0.6, "PBEsol": -0.51}, "parts_of_PBEsol's_change_eV": {"initial_state": -0.04, "final_state": -0.47}, "size_check_eV": 0.03}, {"atom": "O226", "which": "4.8 Å from the defect's centre", "place": "2.6 Å into the amorphous SiO₂ from interface 1", "bonds_angstrom": {"Si161": 1.621, "Si148": 1.633}, "bond_angles_degrees": [136], "iao_charge": -0.91, "O 1s shift, eV": {"HSE06": 0.68, "r²SCAN": 0.69, "PBEsol": 0.65}, "parts_of_PBEsol's_shift_eV": {"initial_state": 0.22, "final_state": 0.43}, "change_eV": {"HSE06": -0.06, "r²SCAN": -0.06, "PBEsol": -0.06}, "parts_of_PBEsol's_change_eV": {"initial_state": -0.02, "final_state": -0.04}, "size_check_eV": -0.01}], "near_atoms_angstrom": {"Si165": [-0.35, -0.69, 0.87], "Si140": [0.72, 1.08, -0.43], "O215": [-0.61, -2.06, 0.04], "O216": [-1.7, -0.09, 1.51], "O53": [-0.23, 2.11, -1.27], "O174": [0.5, -1.11, 2.19], "O107": [1.85, 0.72, -1.56], "O108": [1.45, 1.98, 0.69], "Si147": [-0.21, -3.64, 0.01], "Si134": [1.95, -1.24, 2.84], "Si158": [-3.21, 0.43, 1.74], "Si136": [-0.52, 2.49, -2.8], "O65": [-1.13, 1.13, -3.44], "Si143": [1.6, 2.94, 1.95], "O105": [-3.09, 2.05, 1.32], "O201": [2.94, -1.94, 1.78], "O83": [0.54, 2.46, 3.09], "O226": [2.84, 3.21, -2.11]}, "PBEsol's initial-state changes of the near atoms' lines, with no hole, eV": {"Si165 2p": -0.04, "Si140 2p": -0.09, "O215 1s": 0.13, "O216 1s": 0.1, "O53 1s": -0.04, "O174 1s": 0.02, "O107 1s": 0.0, "O108 1s": -0.02, "Si147 2p": 0.02, "Si134 2p": 0.03, "Si158 2p": 0.12, "Si136 2p": 0.01, "O65 1s": -0.07, "Si143 2p": 0.01, "O105 1s": -0.04, "O201 1s": -0.02, "O83 1s": -0.08}}], "agreement_of_the_functionals_on_the_changes": {"margin": 0.1, "all methods": {"on_each_atom's_sign": {"agree": 5, "disagree": 0, "too_close_to_tell": 1}, "on_each_pair's_order": {"agree": 14, "disagree": 0, "too_close_to_tell": 1}}, "r²SCAN against HSE06": {"on_each_atom's_sign": {"agree": 5, "disagree": 0, "too_close_to_tell": 1}, "on_each_pair's_order": {"agree": 14, "disagree": 0, "too_close_to_tell": 1}, "mean_difference": -0.0317, "mean_absolute_difference_as_percent_of_the_mean_size": 2.8, "mean_absolute_difference_in_changes_between_atoms_as_percent_of_their_mean_size": 1.5}, "PBEsol against HSE06": {"on_each_atom's_sign": {"agree": 5, "disagree": 0, "too_close_to_tell": 1}, "on_each_pair's_order": {"agree": 14, "disagree": 0, "too_close_to_tell": 1}, "mean_difference": -0.04, "mean_absolute_difference_as_percent_of_the_mean_size": 6.2, "mean_absolute_difference_in_changes_between_atoms_as_percent_of_their_mean_size": 6.3}}, "median minutes for one hole on 32 CPUs, with each functional starting from the last one's orbitals": {"PBEsol": 2.7, "r²SCAN": 3.0, "HSE06": 12.4}, "run_times": ["single points of the ground state in VASP, in PBEsol, then r²SCAN, then HSE06, 3 runs (234 to 235 atoms): 1,551 to 1,922 s each on 32 vCPUs (AMD EPYC, Intel Xeon).", "single points with a core hole in VASP, in PBEsol, then r²SCAN, then HSE06, 18 runs (234 to 235 atoms): 869 to 1,280 s each on 32 vCPUs (AMD EPYC, Intel Xeon)."]}